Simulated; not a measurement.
{"material": "amorphous SiO₂/largely crystalline HfO₂ with an oxide layer of 50% Mo and 50% P", "family": "dipole layers between amorphous silica and largely crystalline hafnia", "design": {"dopant": "Mo", "codopant": "P", "share": 50}, "added_cations_1e14_per_cm2": {"Mo": 3.63, "P": 3.63}, "method": "Learned potentials made this structure. NEP89 quenched the two films, and PET-MAD relaxed them, and then, with every mass set to 25 u, melted the middle of the stack at 5000 K, held it at 3200 K for 4.5 ps, cooled it to 1400 K in 9 ps and then to 100 K, and relaxed it. r²SCAN at 500 eV (PAW, Γ point, dipole correction) then relaxed it for up to 12 steps, towards 0.12 eV/Å. Atoms tagged 0 stayed where the potentials put them, and those tagged 2 moved as one body. The undoped stacks' and crystalline oxides' values were calculated beforehand in the DFT code, with the same PAW files. A threshold shift is the vacuum step of a blank, which is the same stack with a layer of HfO₂, less this stack's. In trials with P alone, no chain of bonds joined the silica to the hafnia in 3 of 16 cells. The shift of such a cell is that of two separate faces with the oxide between them, and not of a bonded gate stack.", "check_against_measurements": "This method missed its check: for six elements, differences between mean shifts were 0.32 V off, where 0.25 was allowed and predicting no change gives 0.44. That supports a large change's direction, and not its size. The other quantities are unchecked. No measured shift was compared for Mo. No measured shift was compared for P.", "limits": "There is no silicon channel, gate metal or fixed charge, and the layer was put at the interface by hand. The potentials have no explicit long-range electrostatics. PET-MAD's energies favour large dipoles more than r²SCAN's do, so it probably exaggerates differences between layers. The slab's free faces can set its gap. The melt's height is fixed by an assumed volume for each oxide, which the added thickness mostly repeats.", "note": "This is one small glass. Its step scatters from glass to glass by 0.6 to 1.2 V, depending on the layer, so only the mean of many is a prediction. A state's shares are as the DFT code divides it among the atoms, and another division would give other shares.", "zero_of_the_shifts": "The blank only adds HfO₂ to HfO₂, which should shift nothing, yet its vacuum step lies 0.26 ± 0.05 V from that of the stack with no layer, for an unknown cause. So the zero of these shifts is unsure by about that much, and those from the blank were mostly more negative than the measured ones.", "threshold_shift_of_all_cells_V": {"mean": -0.335, "standard_error": 0.084, "cells": 124, "mean_from_the_stack_with_no_layer": -0.061}, "r2SCAN": {"vacuum_step_hafnia_less_silica_eV": -0.337, "slab_gap_eV": 1.447, "highest_filled_state_shares": {"Si": 0.0, "O": 0.96, "Hf": 0.04, "Mo": 0.0, "P": 0.0}, "lowest_empty_state_shares": {"Si": 0.01, "O": 0.37, "Hf": 0.01, "Mo": 0.6, "P": 0.01}, "threshold_shift_V": -1.059, "largest_force_left_eV_per_angstrom": 0.092, "dopants": {"Mo": {"effective_coordination_number": 3.93, "oxygen_bond_angstrom": 1.776, "share_of_its_oxygens_on_Si": 0.12, "share_of_its_oxygens_on_Hf": 0.65}, "P": {"effective_coordination_number": 3.92, "oxygen_bond_angstrom": 1.542, "share_of_its_oxygens_on_Si": 0.12, "share_of_its_oxygens_on_Hf": 0.62}}, "Si_O_Si_bridges": 46, "oxygens_on_one_Si": 4, "O_O_bonds": 0}, "structure_from_the_learned_potentials": {"cell_angstrom": [10.5, 10.5, 30.0], "elements": "Si O O Si O O O O O O O O O O Si O O O O Si O Si O Si O O O Si O O Si O Si Si O O O O O Si O O Si Si Si Si Si O O O O O O Si Si O O O Si Si Si Si O O O O O O Si Si O O O O Hf O O Hf Hf O O Hf O O O O O Hf Hf O O Hf Hf O O Hf O O O O O Hf O O O Hf Hf Hf O O Hf O O O Hf O O O O O O O O Hf O Hf Hf Hf Hf O O O O O O O O Hf Hf Hf Hf O O O O Mo O O O P O O O Mo O O O O Mo O P O O O O O O P O O Mo O P O", "tags": "100111110011010010000000101011011001100100010100000110010011110011111001221221222221111112221121211121212221121212221122112211212111221212221111111111111111111111111111111111", "positions_angstrom": [[5.993, 5.407, 9.572], [6.033, 1.217, 6.041], [3.886, 8.082, 8.357], [2.47, 2.494, 11.233], [1.137, 1.583, 11.457], [9.854, 7.185, 11.156], [10.364, 0.378, 9.477], [7.405, 6.313, 9.902], [4.447, 2.524, 7.768], [1.002, 2.716, 5.004], [3.401, 2.254, 12.526], [7.811, 1.986, 11.056], [8.086, 0.843, 7.727], [1.215, 7.875, 9.28], [3.244, 1.565, 8.298], [6.092, 9.52, 7.573], [2.464, 4.126, 11.071], [9.304, 9.105, 7.776], [6.905, 5.936, 5.77], [1.547, 9.244, 5.608], [5.449, 5.414, 8.02], [9.769, 4.477, 8.237], [0.288, 3.91, 7.137], [2.596, 6.413, 5.731], [6.842, 10.254, 12.157], [10.462, 9.365, 5.329], [8.002, 10.046, 9.934], [6.982, 0.121, 6.744], [2.142, 3.51, 16.967], [6.479, 3.898, 9.936], [2.14, 1.703, 5.619], [8.641, 4.578, 11.302], [3.241, 5.546, 11.331], [4.805, 9.402, 8.544], [7.857, 9.764, 5.675], [8.926, 3.29, 8.999], [2.113, 6.733, 11.301], [8.753, 5.523, 7.547], [1.642, 5.239, 5.133], [4.071, 1.088, 13.401], [5.622, 3.816, 5.869], [9.032, 7.354, 5.712], [8.516, 5.862, 5.983], [8.031, 0.404, 11.315], [4.952, 2.414, 6.217], [0.315, 0.233, 11.074], [9.152, 8.893, 6.141], [4.192, 6.049, 5.712], [2.104, 0.169, 5.067], [2.278, 7.878, 5.026], [9.487, 4.816, 5.122], [3.017, 1.918, 9.83], [1.032, 9.284, 11.376], [5.515, 5.344, 6.384], [2.284, 7.912, 8.108], [5.244, 9.319, 10.147], [2.138, 6.531, 7.286], [2.01, 1.713, 7.255], [9.0, 10.385, 8.71], [0.901, 7.732, 10.843], [8.982, 5.963, 10.468], [7.979, 3.405, 10.342], [3.814, 0.082, 8.135], [1.738, 9.137, 7.212], [10.202, 5.45, 9.46], [9.478, 0.221, 11.99], [4.61, 5.742, 10.436], [4.308, 10.38, 12.354], [5.489, 9.484, 11.744], [0.465, 4.179, 5.547], [3.65, 2.209, 5.27], [5.539, 8.077, 12.664], [7.273, 10.041, 24.929], [2.025, 3.03, 24.946], [7.345, 9.139, 20.702], [2.025, 10.034, 24.934], [4.468, 6.527, 24.996], [9.344, 5.131, 17.037], [5.897, 3.03, 23.455], [9.712, 3.034, 24.992], [7.272, 3.037, 24.923], [0.652, 10.035, 23.463], [9.714, 6.537, 24.986], [0.897, 2.269, 15.087], [0.872, 6.607, 21.269], [7.552, 0.614, 18.03], [8.62, 5.755, 20.785], [5.932, 5.517, 16.51], [2.456, 5.38, 18.11], [2.025, 6.537, 24.945], [4.468, 3.025, 24.99], [0.654, 3.036, 23.472], [10.361, 1.163, 20.651], [4.985, 2.694, 21.284], [10.037, 4.785, 23.177], [4.738, 7.742, 18.84], [2.061, 8.282, 22.983], [2.409, 4.243, 14.579], [0.724, 9.906, 21.367], [10.213, 7.014, 17.178], [7.309, 8.284, 22.978], [6.439, 9.631, 16.992], [10.036, 8.286, 23.171], [2.171, 1.248, 20.436], [2.064, 4.787, 22.99], [8.567, 8.285, 24.56], [3.317, 1.277, 24.568], [2.169, 2.021, 18.603], [4.684, 5.502, 18.387], [7.311, 4.792, 22.974], [4.921, 3.574, 19.535], [4.468, 10.027, 24.993], [0.442, 5.065, 18.789], [9.714, 10.035, 24.986], [8.564, 1.285, 24.557], [7.308, 1.286, 22.971], [5.804, 10.177, 21.385], [7.723, 5.596, 18.502], [10.036, 1.288, 23.173], [4.781, 1.278, 23.171], [3.622, 9.182, 20.301], [6.027, 7.431, 17.239], [4.786, 4.781, 23.18], [3.317, 8.277, 24.568], [6.411, 4.638, 20.446], [1.827, 8.407, 20.656], [8.564, 4.785, 24.56], [10.449, 4.952, 20.709], [5.898, 10.031, 23.46], [4.272, 1.636, 19.075], [6.174, 9.256, 18.983], [6.077, 8.989, 14.971], [2.061, 1.29, 22.983], [4.784, 8.279, 23.178], [8.77, 8.05, 19.387], [7.274, 6.536, 24.939], [5.208, 3.498, 15.918], [0.655, 6.536, 23.468], [5.903, 6.531, 23.465], [3.32, 4.778, 24.573], [4.092, 0.864, 20.935], [2.725, 7.094, 19.123], [8.533, 2.48, 19.851], [7.764, 5.303, 15.944], [3.235, 6.043, 16.278], [7.954, 2.308, 18.212], [8.73, 10.435, 20.667], [5.622, 6.47, 14.66], [5.38, 1.755, 14.113], [5.308, 7.912, 14.223], [2.401, 0.631, 17.172], [6.425, 3.24, 18.187], [3.743, 5.65, 12.89], [9.751, 8.488, 18.027], [1.644, 8.884, 16.001], [1.359, 6.738, 14.152], [7.309, 2.089, 15.804], [3.773, 8.052, 14.473], [2.986, 9.89, 16.099], [0.366, 4.718, 15.811], [5.827, 2.101, 15.612], [2.881, 3.892, 19.379], [9.237, 3.158, 17.299], [0.738, 9.073, 18.841], [6.464, 7.056, 20.273], [0.298, 3.091, 21.318], [3.14, 0.382, 14.535], [1.378, 3.557, 15.566], [0.269, 1.517, 18.78], [5.26, 0.845, 16.405], [2.858, 6.109, 14.461], [8.586, 9.247, 16.89], [7.314, 5.748, 19.979], [4.19, 9.063, 17.241]]}, "structure_after_r2SCAN": {"cell_angstrom": [10.5, 10.5, 30.0], "elements": "Si O O Si O O O O O O O O O O Si O O O O Si O Si O Si O O O Si O O Si O Si Si O O O O O Si O O Si Si Si Si Si O O O O O O Si Si O O O Si Si Si Si O O O O O O Si Si O O O O Hf O O Hf Hf O O Hf O O O O O Hf Hf O O Hf Hf O O Hf O O O O O Hf O O O Hf Hf Hf O O Hf O O O Hf O O O O O O O O Hf O Hf Hf Hf Hf O O O O O O O O Hf Hf Hf Hf O O O O Mo O O O P O O O Mo O O O O Mo O P O O O O O O P O O Mo O P O", "tags": "100111110011010010000000101011011001100100010100000110010011110011111001221221222221111112221121211121212221121212221122112211212111221212221111111111111111111111111111111111", "positions_angstrom": [[5.982, 5.403, 9.575], [6.033, 1.217, 6.041], [3.886, 8.082, 8.357], [2.391, 2.555, 11.176], [1.069, 1.636, 11.42], [9.837, 7.192, 11.131], [10.337, 0.394, 9.473], [7.393, 6.305, 9.904], [4.447, 2.524, 7.768], [1.002, 2.716, 5.004], [3.305, 2.375, 12.484], [7.763, 1.962, 11.027], [8.086, 0.843, 7.727], [1.182, 7.897, 9.252], [3.244, 1.565, 8.298], [6.092, 9.52, 7.573], [2.374, 4.175, 10.941], [9.304, 9.105, 7.776], [6.905, 5.936, 5.77], [1.547, 9.244, 5.608], [5.449, 5.414, 8.02], [9.769, 4.477, 8.237], [0.288, 3.91, 7.137], [2.596, 6.413, 5.731], [6.834, 10.19, 12.167], [10.462, 9.365, 5.329], [7.995, 10.026, 9.936], [6.982, 0.121, 6.744], [1.629, 3.582, 16.791], [6.463, 3.893, 9.929], [2.14, 1.703, 5.619], [8.637, 4.559, 11.28], [3.191, 5.558, 11.276], [4.805, 9.402, 8.544], [7.857, 9.764, 5.675], [8.914, 3.288, 8.987], [2.113, 6.788, 11.242], [8.753, 5.523, 7.547], [1.642, 5.239, 5.133], [3.956, 1.178, 13.329], [5.622, 3.816, 5.869], [9.032, 7.354, 5.712], [8.516, 5.862, 5.983], [7.999, 0.385, 11.318], [4.952, 2.414, 6.217], [0.278, 0.261, 11.07], [9.152, 8.893, 6.141], [4.192, 6.049, 5.712], [2.104, 0.169, 5.067], [2.278, 7.878, 5.026], [9.487, 4.816, 5.122], [2.978, 1.918, 9.817], [1.003, 9.312, 11.355], [5.515, 5.344, 6.384], [2.284, 7.912, 8.108], [5.24, 9.345, 10.129], [2.138, 6.531, 7.286], [2.01, 1.713, 7.255], [8.986, 10.38, 8.711], [0.871, 7.762, 10.815], [8.972, 5.953, 10.463], [7.961, 3.391, 10.329], [3.814, 0.082, 8.135], [1.738, 9.137, 7.212], [10.202, 5.444, 9.46], [9.448, 0.24, 11.997], [4.595, 5.735, 10.437], [4.302, 10.55, 12.233], [5.427, 9.536, 11.724], [0.465, 4.179, 5.547], [3.65, 2.209, 5.27], [5.284, 8.126, 12.602], [6.829, 10.06, 24.748], [1.581, 3.049, 24.766], [6.896, 9.179, 20.533], [1.581, 10.053, 24.753], [4.024, 6.546, 24.814], [9.003, 5.172, 16.838], [5.454, 3.049, 23.274], [9.268, 3.053, 24.812], [6.828, 3.056, 24.742], [0.208, 10.054, 23.282], [9.27, 6.556, 24.805], [0.538, 2.253, 14.876], [0.392, 6.623, 21.088], [7.313, 0.586, 17.973], [8.15, 5.794, 20.49], [5.646, 5.617, 16.478], [2.03, 5.413, 17.975], [1.581, 6.556, 24.764], [4.025, 3.044, 24.809], [0.21, 3.055, 23.291], [9.936, 1.177, 20.508], [4.487, 2.739, 21.125], [9.594, 4.804, 22.996], [4.25, 7.836, 18.696], [1.617, 8.301, 22.802], [2.02, 4.267, 14.424], [0.282, 9.911, 21.188], [9.841, 7.059, 16.999], [6.865, 8.303, 22.797], [6.1, 9.696, 16.884], [9.592, 8.305, 22.99], [1.701, 1.247, 20.244], [1.62, 4.806, 22.809], [8.123, 8.304, 24.379], [2.873, 1.296, 24.387], [1.692, 2.044, 18.432], [4.228, 5.538, 18.237], [6.867, 4.811, 22.793], [4.46, 3.582, 19.376], [4.024, 10.046, 24.812], [0.01, 5.115, 18.637], [9.27, 10.054, 24.805], [8.12, 1.304, 24.376], [6.864, 1.304, 22.79], [5.352, 10.215, 21.204], [7.131, 5.637, 18.261], [9.593, 1.307, 22.992], [4.337, 1.297, 22.99], [3.17, 9.195, 20.137], [5.586, 7.54, 17.122], [4.342, 4.8, 22.999], [2.873, 8.296, 24.388], [5.916, 4.699, 20.288], [1.368, 8.411, 20.508], [8.12, 4.804, 24.379], [9.975, 4.96, 20.549], [5.455, 10.05, 23.279], [3.797, 1.66, 18.92], [5.693, 9.351, 18.825], [5.644, 9.1, 14.879], [1.617, 1.309, 22.802], [4.341, 8.298, 22.996], [8.288, 8.113, 19.122], [6.83, 6.555, 24.758], [4.92, 3.565, 15.907], [0.211, 6.554, 23.287], [5.46, 6.55, 23.284], [2.876, 4.797, 24.392], [3.624, 0.895, 20.789], [2.262, 7.125, 18.974], [8.155, 2.524, 19.816], [7.426, 5.376, 15.773], [2.754, 6.109, 16.127], [7.638, 2.305, 18.154], [8.3, 10.437, 20.549], [5.307, 6.557, 14.618], [5.227, 1.841, 14.096], [4.955, 7.966, 14.144], [1.991, 0.733, 16.933], [6.062, 3.129, 18.178], [3.584, 5.581, 12.865], [9.326, 8.544, 17.805], [1.17, 9.024, 15.696], [1.041, 6.752, 13.929], [7.049, 2.179, 15.833], [3.408, 8.058, 14.292], [2.558, 9.949, 15.899], [-0.132, 4.69, 15.488], [5.57, 2.184, 15.614], [2.417, 3.897, 19.205], [8.884, 3.271, 17.295], [0.297, 9.112, 18.649], [5.989, 7.112, 20.085], [-0.092, 3.116, 21.14], [2.964, 0.42, 14.361], [0.943, 3.568, 15.353], [-0.209, 1.506, 18.607], [4.974, 0.938, 16.374], [2.521, 6.108, 14.315], [8.177, 9.26, 16.612], [6.802, 5.793, 19.767], [3.674, 9.094, 17.072]]}, "run_times": ["melt and quench of 2 cells with the learned potential PET-MAD, 64 runs (174 atoms): 2,265 to 5,448 s each on 4 vCPUs (AMD EPYC, Intel Xeon).", "r²SCAN relaxation, 127 runs (174 atoms): 117 to 1,138 s each on 16 vCPUs (AMD EPYC, Intel Xeon).", "HSE06 single point, 4 runs (174 atoms): 547 to 857 s each on 16 vCPUs (AMD EPYC)."]}